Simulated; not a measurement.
{"formula": "La2TiVO6", "space_group": "P2_1/c", "property": "band gap and magnetic moments under pressure", "method": {"name": "r²SCAN+U (U = 1.4 eV on Ti and 1 eV on V), from cells of slightly less and more volume with the shape and atoms relaxed, at 0 K", "program": "dft", "known_error": "In our tests of r²SCAN on nine mostly stiff crystals without moments, the gap's dE/d ln V was on average 1.0 eV from the measured one and its dE/dP 7 meV per GPa, though a soft crystal's error per GPa can be many times that, and those tests say nothing of a magnet's slopes."}, "notes": ["The remaining notes are on the crystal's structure and ground state.", "In our tests on oxides, the gap in r²SCAN with a U missed measured ones by 0.5 eV on average, and was about as often too wide as too narrow.", "r²SCAN+U can choose the wrong magnetic order, or give one to a crystal that really has none."], "caution": "The crystal's structure or ground state is in some doubt; see the notes after the results.", "values": {"gap_slope_with_pressure_meV_per_GPa": -14.6, "gap_slope_with_log_volume_eV": 2.4, "least_direct_gap_slope_with_log_volume_eV": 2.13, "log_moment_slope_with_log_volume": 0.38, "hydrostatic_bulk_modulus_GPa": 164}, "structure": {"cell": {"a": 5.577, "b": 5.636, "c": 9.668, "beta": 125.15}, "sites": [["La", "4e", 0.2431, 0.0389, 0.7506], ["Ti", "2a", 0, 0, 0], ["V", "2d", 0.5, 0, 0.5], ["O", "4e", 0.1579, 0.2184, 0.4562], ["O", "4e", 0.2396, 0.7032, 0.4586], ["O", "4e", 0.3223, 0.0203, 0.2419]], "relaxed_in": "r²SCAN+U (U = 1.4 eV on Ti and 1 eV on V)", "starting_structure": "a calculated one from the Alexandria database"}, "ground_state": {"method": "r²SCAN+U", "program": "dft", "energy_above_hull_meV_per_atom": 0, "band_gap_eV": 1.03, "magnetic_order": "antiferromagnetic"}, "notes_on_the_results": {"notes": ["With 2% less and more volume (steps of 0.02 in ln V), and the shape and atoms relaxed, in the same magnetic order, the pressure changes by +3.43 and −3.12 GPa, which is a bulk modulus of 164 GPa. Each 1% of volume changes a by 0.24%, b by 0.45% and c by 0.29%, and the angles too.", "The r²SCAN+U gap changes by −45 meV when squeezed and by +51 meV when stretched, so dE/d ln V is 2.40 eV and dE/dP is −14.6 meV per GPa.", "The least direct gap changes by −40 meV when squeezed and by +45 meV when stretched, so its dE/d ln V is 2.13 eV and its dE/dP is −13.0 meV per GPa.", "The integral of the spin density's size, which is 0.29 μB per atom, changes by −0.78% when squeezed and by +0.75% when stretched, so d ln m/d ln V is 0.38.", "The remaining notes are on the crystal's structure and ground state.", "The lowest calculated mixture of competing phases rests on the fitted energy of V, with which that metal's compounds are usually off by 0.1 eV for each of its atoms, and seldom by over 0.3. Alloys and other metal-rich compounds of V are left out in r²SCAN+U, and one of them might lower the mixture."]}, "run_times": {"this_property": ["r²SCAN+U relaxation in a fixed cell, 7 runs (20 atoms, 150 k-points, spin-polarised): from 59 s (3 steps) to 99 s (4 steps) on 16 vCPUs (AMD EPYC), summing to 9.0 min.", "r²SCAN+U single point with band energies, 3 runs (20 atoms, 150 k-points, spin-polarised): from 38 s (bands at 62 k-points) to 46 s (bands at 82 k-points) on 16 vCPUs (AMD EPYC), summing to 2.1 min.", "Together these used 3.0 vCPU-hours."]}}